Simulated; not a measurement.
{"molecule": "Zr(NH2)", "what": "How amidozirconium ionises, takes up an electron and breaks into ions, in the gas", "formula": "H2NZr", "ligands": {"NH2": "amido"}, "about": "Each species is calculated as one molecule in vacuum, in its lowest form found. Molecules are chosen to fill series, and some have never been made.", "series": ["The ions of M(NH2), in the gas", "The ions of ZrX, in the gas", "The ions of ZrFₙ(NH2), in the gas", "The ions of ZrClₙ(NH2), in the gas", "The ions of Zr(NH2)ₙ, in the gas", "The ions of Zr(NH2)(NMe2)ₙ, in the gas", "Ions by the loss of NH2 from M(NH2), in the gas", "Ions by the loss of X from ZrX, in the gas", "Ions by the loss of NH2 from ZrFₙ(NH2), in the gas", "Ions by the loss of NH2 from ZrClₙ(NH2), in the gas", "Ions by the loss of NH2 from Zr(NH2)ₙ, in the gas", "Ions by the loss of NH2 from Zr(NH2)(NMe2)ₙ, in the gas"], "method": {"program": "PySCF 2.15.1, with density fitting. Our own code converges most of its orbitals, by direct minimisation, moves the atoms, and does some of its sums in a faster order.", "structures": "Relaxed in ωB97X-D3(BJ) and def2-TZVP (def2-SVP on C and H past 12 atoms), with core potentials beyond Kr, and with diffuse s and p functions for an anion. Differences of its forces gave the harmonic vibrations. Hirshfeld's charges and spins rest on spherical, spin-restricted Hartree–Fock atoms in their ground configurations, with fractional fillings.", "search": "A neutral's shapes, conformers and spins were searched with the learned potential OrbMol-v2, and then with DFT. Each ion was relaxed in its likely spins, first in def2-SVP, from the neutral's structure, from forms that the potential proposed and, with up to 8 atoms, from stretched and bent ones. It's the lowest form that any start reached, even if its bonds changed. Other isomers weren't searched for, and may lie lower.", "energies": "Differences of single points on those structures, with all electrons and scalar relativity (X2C), in x2c-TZVPPall with diffuse s, p and d functions (on H, x2c-TZVPall with a diffuse s). Each electronic state is the lowest found in ωB97X-D3(BJ), and the other methods start from it. Open shells are unrestricted, and so is a singlet where that was found to lower it. The main method is ωB97M-V, whose VV10 term is added after convergence, and B2GP-PLYP is a double hybrid. Each species has the spin that is lowest in ωB97M-V, unless all three other functionals put another lower. PBE0, and r²SCAN more so, tend to spread a hole or an extra electron too widely, which makes such ions too stable. An anion counts only if it holds its electron, in ωB97M-V and at its own structure, since the energy of one that doesn't depends on the basis.", "CCSD(T)": "On BHandHLYP's determinant of the same state, in x2c-QZVPPall with diffuse s to f functions (on H, x2c-TZVPPall with diffuse s and p). The empty orbitals are cut to the natural ones with fillings over about 10⁻⁴, and MP2 adds the rest. The valence is correlated, with the outer core of groups 1 to 12 and the filled d shell of groups 13 and 14. It isn't extrapolated to a complete basis.", "shared_terms": "Every method's value includes the same spin–orbit shift, from two-component X2C with Boettger's screening, in a split-valence basis, with 30% exact and 70% non-collinear Slater exchange, whose spin part is scaled where a transition metal's spin would otherwise change. In tests that scaling itself lowered a state by up to 0.14 eV (2% of an ionisation energy), and which states had it isn't recorded. The shift can also miss much of a degenerate level's lowering, which matters most in small radicals of heavy metals. Adiabatic values and thresholds are for 0 K, with the same unscaled zero-point energies. Vertical ones have none. An affinity is positive where the anion lies below the neutral.", "neutrals_whose_search_was_refined_in_PBE0-D3(BJ)_in_dft": ["NH2"]}, "checks_against_measurements": ["On 24 measured vertical ionisation energies of transition metals' compounds (d⁰ and d¹⁰ halides and oxides, metallocenes and two carbonyls), ωB97M-V is off by a mean of 0.22 eV (2.3%), which passes the limit of 5% that was set beforehand, as do its trends. It had no case like this one, so this counts as unchecked.", "On 23 measured adiabatic ionisation energies of transition metals' compounds (small oxides, carbonyls, Cp compounds and three monofluorides), ωB97M-V is off by a mean of 0.22 eV (2.9%), which passes the limit of 5% that was set beforehand, as do its trends. It had no case like this one, so this counts as unchecked.", "On 36 measured adiabatic electron affinities of transition metals' compounds (mostly oxides and carbonyls, with only two halides), ωB97M-V is off by a mean of 0.20 eV (9.8%), which passes the limit of 12% that was set beforehand, as do its trends. It had no case like this one, so this counts as unchecked.", "On 14 measured vertical detachment energies (two thirds of them of metal halides' closed-shell anions), ωB97M-V is off by a mean of 0.13 eV (2.7%), but that is too few to judge. It gave no value for 1 more. Its mean signed error is -2.0%, and its largest is 0.22 eV. Its differences between related molecules are 17% off, and 5 of the 5 that are clearly not zero have the right sign. The other methods' mean errors are PBE0-D3(BJ) 11.1% on 14, r²SCAN-D4 15.0% on 14, B2GP-PLYP-D3(BJ) 5.4% on 14, CCSD(T) 1.2% on 14.", "On 16 measured thresholds of dissociative ionisation (of halomethanes, three hydrides and three carbonyls), ωB97M-V is off by a mean of 0.25 eV (2.1%), which passes the limit of 3% that was set beforehand, as do its trends. It had no case like this one, so this counts as unchecked.", "Vertical affinities and the other thresholds have no check of their own."], "check_of_the_search": "120 of these molecules, of up to 25 atoms, were drawn at random and calculated again from other starts, with twice the search. Of 63 main-group ones, 59 kept their ionisation energies and adiabatic affinity within 0.05 eV (about 0.5% of an ionisation energy), and in 1 a value changed by over 0.2 eV or only one search found the ion. Of 57 with a transition metal, 54 kept their ionisation energies and adiabatic affinity within 0.05 eV (about 0.5% of an ionisation energy), and in none a value changed by over 0.2 eV or only one search found the ion.", "check_in_a_second_code": "Psi4 1.11 repeated ωB97M-V's single points for 56 small molecules drawn at random, from its own first guess and with no search for the electronic state. Of 99 adiabatic ionisation energies and affinities, 88 agree within 0.02 eV (about 0.2% of an ionisation energy, or 1% of an affinity), and 9 differ by over 0.1 eV. In 8 of those Psi4's total energies are the higher, as they would be if it stopped in a higher state. The median difference is 0.3 meV. ", "doubts": ["One determinant may give only part of the spin–orbit lowering of the free Zr, so thresholds that produce it may be too high.", "One determinant may give only part of the spin–orbit lowering of the free Zr⁺, so thresholds that produce it may be too high.", "One determinant may give only part of the spin–orbit lowering of the free Zr⁻, so thresholds that produce it may be too high.", "Some of these results are doubtful; see the notes after them."], "ionisation": {"vertical_ionisation_energy": {"eV": {"ωB97M-V": 6.08, "PBE0-D3(BJ)": 5.91, "r²SCAN-D4": 5.89, "B2GP-PLYP-D3(BJ)": 6.02, "CCSD(T)": 6.24}, "agreement": "They agree on its sign, and span 0.35 eV (6% of ωB97M-V's).", "of_which_eV": {"spin–orbit": 0.03}}, "adiabatic_ionisation_energy": {"eV": {"ωB97M-V": 6.07, "PBE0-D3(BJ)": 5.89, "r²SCAN-D4": 5.88, "B2GP-PLYP-D3(BJ)": 6.01, "CCSD(T)": 6.23}, "agreement": "They agree on its sign, and span 0.35 eV (6% of ωB97M-V's).", "of_which_eV": {"zero-point": 0.01, "spin–orbit": 0.03}}, "the_ion's_relaxation_from_the_neutral's_structure_in_ωB97M-V_eV": -0.02, "the_orbital_that_is_emptied_in_ωB97M-V": {"percent_on": {"Zr 5s": 85, "Zr 4d": 11}, "rms_radius_Å": 2.1, "without_that_electron_it_is_a": "triplet"}}, "attachment": {"vertical_electron_affinity": {"eV": {"ωB97M-V": 0.33, "PBE0-D3(BJ)": 0.51, "r²SCAN-D4": 0.51, "B2GP-PLYP-D3(BJ)": 0.33, "CCSD(T)": 0.36}, "agreement": "They agree on its sign, and span 0.18 eV (55% of ωB97M-V's).", "of_which_eV": {"spin–orbit": -0.04}}, "adiabatic_electron_affinity": {"eV": {"ωB97M-V": 0.43, "PBE0-D3(BJ)": 0.58, "r²SCAN-D4": 0.58, "B2GP-PLYP-D3(BJ)": 0.4, "CCSD(T)": 0.45}, "agreement": "They agree on its sign, and span 0.18 eV (42% of ωB97M-V's).", "of_which_eV": {"zero-point": 0.03, "spin–orbit": -0.04}}, "anion's_vertical_detachment_energy": {"eV": {"ωB97M-V": 0.5, "PBE0-D3(BJ)": 0.63, "r²SCAN-D4": 0.61, "B2GP-PLYP-D3(BJ)": 0.48, "CCSD(T)": 0.52}, "agreement": "They agree on its sign, and span 0.15 eV (30% of ωB97M-V's).", "of_which_eV": {"spin–orbit": -0.04}}, "the_ion's_relaxation_from_the_neutral's_structure_in_ωB97M-V_eV": -0.07, "the_extra_electron's_orbital_in_the_relaxed_anion_in_ωB97M-V": {"percent_on": {"Zr 4d": 96}, "rms_radius_Å": 1.5, "without_that_electron_it_is_a": "doublet"}}, "breaking": {"a_threshold_is": "The least energy that an electron has to bring, for two parts at rest in their lowest forms. An ion can appear later than that, since no barrier or rate of breaking is calculated, and attachment happens only at the molecule's resonances, which aren't calculated either. A negative threshold means that the step gives out energy. To break a bond into neutrals or an ion pair, an electron usually has to excite the molecule first, which can take several eV more than the energy given. Only the breaks that are listed were calculated, and another, such as one within a ligand or the loss of H2 or HX, may need less.", "breaks": [{"parts": [{"species": "Zr", "name": "zirconium atom", "spins": {"Zr": "triplet", "Zr⁺": "quartet", "Zr⁻": "quartet"}, "in_ωB97M-V_eV": {"adiabatic ionisation energy": 6.56, "adiabatic electron affinity": 0.29}}, {"species": "NH2", "name": "amino radical", "spins": {"NH2": "doublet", "NH2⁺": "triplet", "NH2⁻": "singlet"}, "in_ωB97M-V_eV": {"adiabatic ionisation energy": 11.11, "adiabatic electron affinity": 0.67}}], "thresholds": [{"bond dissociation energy at 0 K": "Zr(NH2) → Zr + NH2", "eV": {"ωB97M-V": 3.96, "PBE0-D3(BJ)": 4.01, "r²SCAN-D4": 3.95, "B2GP-PLYP-D3(BJ)": 3.93, "CCSD(T)": 4.03}, "agreement": "They agree on its sign, and span 0.10 eV (3% of ωB97M-V's).", "of_which_eV": {"zero-point": -0.11, "spin–orbit": -0.01}}, {"dissociative ionisation": "e⁻ + Zr(NH2) → Zr⁺ + NH2 + 2 e⁻", "eV": {"ωB97M-V": 10.52, "PBE0-D3(BJ)": 10.33, "r²SCAN-D4": 10.31, "B2GP-PLYP-D3(BJ)": 10.45, "CCSD(T)": 10.66}, "agreement": "They agree on its sign, and span 0.35 eV (3% of ωB97M-V's).", "of_which_eV": {"zero-point": -0.11, "spin–orbit": 0.03}, "dissociation_energy_of_Zr(NH2)⁺_into_these_in_ωB97M-V_eV": 4.46}, {"dissociative ionisation": "e⁻ + Zr(NH2) → Zr + NH2⁺ + 2 e⁻", "eV": {"ωB97M-V": 15.07, "PBE0-D3(BJ)": 15.1, "r²SCAN-D4": 15.03, "B2GP-PLYP-D3(BJ)": 15.01, "CCSD(T)": 15.16}, "agreement": "They agree on its sign, and span 0.15 eV (1% of ωB97M-V's).", "of_which_eV": {"zero-point": -0.17, "spin–orbit": -0.01}, "dissociation_energy_of_Zr(NH2)⁺_into_these_in_ωB97M-V_eV": 9.0}, {"dissociative attachment": "e⁻ + Zr(NH2) → Zr⁻ + NH2", "eV": {"ωB97M-V": 3.67, "PBE0-D3(BJ)": 3.4, "r²SCAN-D4": 3.28, "B2GP-PLYP-D3(BJ)": 3.73, "CCSD(T)": 3.72}, "agreement": "They agree on its sign, and span 0.45 eV (12% of ωB97M-V's).", "of_which_eV": {"zero-point": -0.11, "spin–orbit": 0.04}, "dissociation_energy_of_Zr(NH2)⁻_into_these_in_ωB97M-V_eV": 4.1}, {"dissociative attachment": "e⁻ + Zr(NH2) → Zr + NH2⁻", "eV": {"ωB97M-V": 3.29, "PBE0-D3(BJ)": 3.47, "r²SCAN-D4": 3.41, "B2GP-PLYP-D3(BJ)": 3.28, "CCSD(T)": 3.31}, "agreement": "They agree on its sign, and span 0.19 eV (6% of ωB97M-V's).", "of_which_eV": {"zero-point": -0.12, "spin–orbit": -0.01}, "dissociation_energy_of_Zr(NH2)⁻_into_these_in_ωB97M-V_eV": 3.72}, {"ion pair": "e⁻ + Zr(NH2) → Zr⁺ + NH2⁻ + e⁻", "eV": {"ωB97M-V": 9.85, "PBE0-D3(BJ)": 9.79, "r²SCAN-D4": 9.77, "B2GP-PLYP-D3(BJ)": 9.8, "CCSD(T)": 9.94}, "agreement": "They agree on its sign, and span 0.17 eV (2% of ωB97M-V's).", "of_which_eV": {"zero-point": -0.12, "spin–orbit": 0.03}}]}], "notes": ["In ωB97M-V the lowest dissociative ionisation here is e⁻ + Zr(NH2) → Zr⁺ + NH2 + 2 e⁻, at 10.52 eV. It's the lowest in the other methods too.", "In ωB97M-V the lowest dissociative attachment here is e⁻ + Zr(NH2) → Zr + NH2⁻, at 3.29 eV. Another is lower in PBE0-D3(BJ) and r²SCAN-D4."]}, "structures": [{"species": "Zr(NH2)", "spin": "doublet", "⟨S²⟩_in_ωB97M-V": 0.77, "spins_relaxed": ["doublet", "quartet"], "electronic_energies_of_other_low_spins_over_this_one_eV": {"quartet": {"ωB97M-V": 0.29, "PBE0-D3(BJ)": -0.03, "r²SCAN-D4": -0.06, "B2GP-PLYP-D3(BJ)": 0.27}}, "starts_relaxed": {"by the learned potential": 34, "by DFT": 10}, "in_ωB97X-D3(BJ)": {"parts": [{"part": "Zr", "count": 1, "Hirshfeld_charge_e": 0.14, "Hirshfeld_spin": 1.0}, {"part": "NH2", "count": 1, "distances_Å": {"Zr–N": 1.985}, "Hirshfeld_charge_e": -0.14, "Hirshfeld_spin": 0.0}], "zero_point_energy_eV": 0.632, "harmonic_wavenumbers_cm⁻¹": "383 449 665 1514 3542 3641", "atoms_Å": "Zr 0.000 0.000 0.000; N -0.531 0.940 -1.666; H -0.225 0.695 -2.601; H -1.154 1.739 -1.706"}}, {"species": "Zr(NH2)⁺", "spin": "triplet", "⟨S²⟩_in_ωB97M-V": 2.0, "spins_relaxed": ["singlet", "triplet"], "electronic_energies_of_other_low_spins_over_this_one_eV": {"singlet": {"ωB97M-V": 0.21, "PBE0-D3(BJ)": 0.25, "r²SCAN-D4": 0.24, "B2GP-PLYP-D3(BJ)": 0.22, "note": "This is a mixture of spins (⟨S²⟩ is 1.00 in ωB97M-V), so the pure singlet's gap may differ much. It's probably about twice as large."}}, "starts_relaxed": {"by the learned potential": 20, "by DFT": 6}, "in_ωB97X-D3(BJ)": {"parts": [{"part": "Zr", "count": 1, "Hirshfeld_charge_e": 1.0, "Hirshfeld_spin": 1.98}, {"part": "NH2", "count": 1, "distances_Å": {"Zr–N": 1.945}, "Hirshfeld_charge_e": 0.0, "Hirshfeld_spin": 0.02}], "zero_point_energy_eV": 0.642, "harmonic_wavenumbers_cm⁻¹": "395 623 718 1518 3507 3593", "atoms_Å": "Zr 0.000 0.000 0.000; N -0.514 0.933 -1.627; H -0.178 0.721 -2.563; H -1.162 1.716 -1.681"}}, {"species": "Zr(NH2)⁻", "spin": "triplet", "⟨S²⟩_in_ωB97M-V": 2.03, "spins_relaxed": ["singlet", "triplet", "quintet"], "electronic_energies_of_other_low_spins_over_this_one_eV": {"singlet": {"ωB97M-V": 0.27, "PBE0-D3(BJ)": 0.22, "r²SCAN-D4": 0.18, "B2GP-PLYP-D3(BJ)": 0.26, "note": "This is a mixture of spins (⟨S²⟩ is 1.03 in ωB97M-V), so the pure singlet's gap may differ much. It's probably about twice as large."}}, "starts_relaxed": {"by the learned potential": 30, "by DFT": 9}, "in_ωB97X-D3(BJ)": {"parts": [{"part": "Zr", "count": 1, "Hirshfeld_charge_e": -0.66, "Hirshfeld_spin": 1.96}, {"part": "NH2", "count": 1, "distances_Å": {"Zr–N": 2.078}, "Hirshfeld_charge_e": -0.34, "Hirshfeld_spin": 0.04}], "zero_point_energy_eV": 0.605, "harmonic_wavenumbers_cm⁻¹": "227 410 527 1539 3485 3571", "atoms_Å": "Zr 0.000 0.000 0.000; N -0.571 0.979 -1.743; H -0.233 0.776 -2.679; H -1.215 1.763 -1.804"}}], "notes_on_the_results": {"doubts": ["The methods disagree on the spin of Zr(NH2): the quartet is lower in PBE0-D3(BJ) and r²SCAN-D4, by up to 0.06 eV. The relaxed Zr(NH2) is taken as the doublet in every method.", "In the reference determinant of B2GP-PLYP-D3(BJ), Zr(NH2) is a mixture of spins (⟨S²⟩ is 0.93, against 0.75 for a pure doublet), which makes B2GP-PLYP-D3(BJ) less sure.", "In the reference determinant of B2GP-PLYP-D3(BJ), Zr(NH2)⁻ is a mixture of spins (⟨S²⟩ is 2.16, against 2.00 for a pure triplet), which makes B2GP-PLYP-D3(BJ) less sure.", "The lowest state of Zr(NH2)⁻ at the neutral's structure differs from the neutral's by more than one electron's orbital, so a spectrum's first strong band may be another's.", "In the reference determinant of B2GP-PLYP-D3(BJ), Zr(NH2) at the anion's structure is a mixture of spins (⟨S²⟩ is 1.04, against 0.75 for a pure doublet), which makes B2GP-PLYP-D3(BJ) less sure.", "In PBE0-D3(BJ) and r²SCAN-D4, Zr(NH2) at the anion's structure slid away from the electronic state that it started in.", "The lowest state of Zr(NH2) at the anion's structure differs from the anion's by more than one electron's orbital, so a spectrum's first strong band may be another's."]}, "run_times": ["search over shapes, conformers and spins, with the learned potential OrbMol-v2 (4 atoms): 12 s on 4 vCPUs (AMD EPYC).", "ωB97X-D3(BJ) relaxations of a neutral species, with its vibrations, and its single points in four functionals and with spin–orbit coupling, and its ions at that structure, its Hartree–Fock orbitals and its dipole in small fields, in PySCF, 3 runs (1 to 4 atoms): 36 to 429 s each on 4 vCPUs (AMD EPYC).", "CCSD(T) in a quadruple-zeta basis, in PySCF, 9 runs (1 to 4 atoms): 9 to 284 s each on 4 vCPUs (AMD EPYC).", "search over the ions' shapes, conformers and spins, with the learned potential OrbMol-v2, 2 runs (3 to 4 atoms): 16 to 17 s each on 4 vCPUs (AMD EPYC).", "ωB97X-D3(BJ) relaxations of a cation, with its vibrations, and its single points in four functionals and with spin–orbit coupling, in PySCF, 3 runs (1 to 4 atoms): 22 to 224 s each on 4 vCPUs (AMD EPYC, Intel Xeon).", "ωB97X-D3(BJ) relaxations of an anion, with its vibrations, and its single points in four functionals and with spin–orbit coupling, in PySCF, 3 runs (1 to 4 atoms): 26 to 616 s each on 4 vCPUs (AMD EPYC)."]}